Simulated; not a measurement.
{"formula": "LaYCo2", "space_group": "Pmc2_1", "property": "relaxed structure and formation energy", "method": {"name": "r²SCAN", "program": "dft", "known_error": "On magnetic metals in our tests, it missed measured formation enthalpies by 0.08 eV per atom and volumes by 2% on average. Its competing phases and elements may have used any of our builds. Put on one zero, their energies agreed within 0.13 meV per atom in nine of ten, but about one magnetic run in fifty ended in another state."}, "notes": ["A learned potential took the relaxation's first steps, and DFT finished it. No distortion of lower symmetry was looked for, except any that an order of spins or orbitals brings, so the crystal may be unstable against one.", "The hull is built from a list of measured and predicted phases of these elements, in the same method. Most of those were relaxed by a learned potential and then loosely by DFT, which in a few left the potential's cell as it was.", "In our tests the cohesive energies of 22 transition metals missed by 0.4 eV per atom on average, and a compound carries its elements' errors in proportion.", "The states at the Fermi level are averaged over about 0.1 eV.", "A label such as Co1 counts that element's sites, in the structure's order.", "The formation energy is relative to double hcp La, hcp Y (ferromagnetic in r²SCAN, unlike the real metal; the moments lower that metal by about 40 meV per Y atom) and ferromagnetic fcc Co (lower in r²SCAN than its usual form).", "Our list of phases has no other structure of this formula, so none was compared.", "r²SCAN puts the magnetic metals Cr, Fe and Co too low in energy beside many of their compounds, so one that has been made can seem unstable, most of all where that element is among its competing phases. In our tests, the formation energies of CoSb, Co₂P, Zr₂Co, HfCo₂, FeGe, FeSi and Cr₃Si lay about 0.1 to 0.2 eV per atom above measured ones, but those of Pt's alloys with Cr or Fe (CrPt₃, FePt, FePt₃ and Fe₃Pt) lay about as far below.", "r²SCAN can give a metal moments that are too large, or that the real one lacks, and can choose the wrong order."], "values": {"formation_energy_eV_per_atom": -0.009, "energy_above_hull_meV_per_atom": 96, "cohesive_energy_eV_per_atom": 4.39, "band_gap_eV": 0.0, "states_at_fermi_level_per_eV_per_atom": 0.45, "unenhanced_sommerfeld_coefficient_mJ_per_K2_per_mol_of_atoms": 1.05, "density_g_per_cm3": 6.22, "volume_Å3_per_atom": 23.08, "magnetic_order": "antiferromagnetic", "kind_of_order_is_decided_in_this_method": true, "net_moment_μB_per_formula_unit": 0.0, "dimensions_of_bonding": 3, "is_polar": true, "nearest_neighbours_Å": {"Co–Co": 2.24, "Y–Co": 2.84, "La–Co": 3.04}, "neighbours": {"La": "7 Co at 3.04 to 3.43 Å, 6 Y (2 at 3.75, 2 at 3.76 and 2 at 3.83 Å) and 2 La at 3.95 Å", "Y": "6 Co at 2.84 to 3.00 Å and 6 La (2 at 3.75, 2 at 3.76 and 2 at 3.83 Å) [1 more Co at 3.72 Å]", "Co1": "2 Co at 2.24 Å (123° apart), 4 Y (2 at 2.98 and 2 at 3.00 Å) and 3 La (1 at 3.04, 1 at 3.09 and 1 at 3.43 Å)", "Co2": "2 Co at 2.24 Å (123° apart), 2 Y at 2.84 and 2.86 Å and 4 La (2 at 3.07 and 2 at 3.12 Å)"}, "shortest_distances_of_other_pairs_Å": {"Y–Y": 3.95}, "lowest_mixture_of_other_formulas": [{"formula": "Y3Co8", "space_group": "Im-3m", "share_of_atoms": 0.412, "formation_energy_eV_per_atom": -0.14, "structure_is_by_analogy": true}, {"formula": "La4Co", "space_group": "I4_1/amd", "share_of_atoms": 0.312, "formation_energy_eV_per_atom": -0.05, "structure_is_from": "Alexandria"}, {"formula": "YCo", "space_group": "R-3m", "share_of_atoms": 0.275, "formation_energy_eV_per_atom": -0.116, "structure_is_from": "the Materials Project"}], "energy_above_that_mixture_meV_per_atom": 96}, "structure": {"cell": {"a": 3.951, "b": 6.046, "c": 7.731}, "sites": [["La", "2a", 0, 0.1119, 0], ["Y", "2b", 0.5, 0.3868, 0.3657], ["Co", "2a", 0, 0.3583, 0.6575], ["Co", "2b", 0.5, 0.1922, 0.7027]], "relaxed_in": "r²SCAN", "before_relaxation": {"source": "a calculated one from the Alexandria database", "space_group": "Pmc2_1", "cell": {"a": 3.912, "b": 5.75, "c": 7.64}, "sites": [["La", "2a", 0, 0.1282, 0], ["Y", "2b", 0.5, 0.3738, 0.3579], ["Co", "2a", 0, 0.3583, 0.6471], ["Co", "2b", 0.5, 0.1637, 0.7047]]}}, "run_times": {"relaxation_and_ground_state": ["The learned potential PET-OMat, first guess at the structure, which DFT may not use (8 atoms): 7 s on 4 vCPUs (AMD EPYC).", "r²SCAN single point, 8 runs (8 atoms): from 30 s (240 k-points, light settings) to 1.7 min (240 k-points, spin-polarised, light settings) on 4 vCPUs (Intel Xeon), summing to 7.9 min.", "r²SCAN single point, 20 runs (spin-polarised): from 21 s (8 atoms, 240 k-points, light settings) to 1.9 min (16 atoms, 135 k-points, light settings) on 16 vCPUs (Intel Xeon), summing to 18 min.", "r²SCAN relaxation, 2 runs (8 atoms, spin-polarised): 64 s (200 k-points, 6 steps) and 84 s (240 k-points, 7 steps) on 16 vCPUs (Intel Xeon).", "r²SCAN single point with band energies (8 atoms, 480 k-points, bands at 362 k-points, spin-polarised): 1.7 min on 16 vCPUs (Intel Xeon).", "Together these used 6.4 vCPU-hours."]}}